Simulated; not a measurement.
{"formula": "Sr8RhCu2", "space_group": "C2/m", "property": "plasma frequency and Fermi velocity", "method": {"name": "r²SCAN+rVV10", "program": "The DFT code and BoltzTraP2 26.3.1", "known_error": "In our tests on 28 metals, its plasma frequencies missed the measured ones by 13% in the median and were mostly too high, most of all in the magnets Fe and FeSn, at 1.7 and 2.6 times the measured."}, "notes": ["BoltzTraP2 interpolated the bands from 922 irreducible k-points. The sums over the Fermi surface are at 300 K, without spin–orbit coupling. The plasma frequency is Drude's, unscreened. All electrons are taken to have one mean free path λ, which isn't calculated. Correlations that make electrons heavier are left out.", "These are the figures of the magnetic order that is given, and can change much with that order.", "The remaining notes are on the crystal's structure and ground state.", "r²SCAN+rVV10 can give a metal moments that are too large, or that the real one lacks, and can choose the wrong order."], "caution": "The crystal's structure or ground state is in some doubt; see the notes after the results.", "values": {"plasma_frequency_eV": 1.82, "rms_fermi_velocity_1e5_m_per_s": 3.12, "resistivity_times_mean_free_path_1e-16_ohm_m2": 50.5, "lowest_plasma_frequency_eV": 1.69, "highest_plasma_frequency_eV": 1.93, "resistivity_times_mean_free_path_along_best_axis_1e-16_ohm_m2": 44.9, "resistivity_times_mean_free_path_along_worst_axis_1e-16_ohm_m2": 56.6, "spin_polarisation_of_current_percent": -25}, "structure": {"cell": {"a": 14.258, "b": 8.083, "c": 8.006, "beta": 89.95}, "sites": [["Sr", "4i", 0.1963, 0, 0.8838], ["Sr", "4i", 0.2858, 0, 0.3959], ["Sr", "8j", 0.0396, 0.2467, 0.2493], ["Rh", "2a", 0, 0, 0], ["Cu", "4i", 0.0812, 0, 0.5445]], "relaxed_in": "r²SCAN+rVV10", "starting_structure": "a calculated one from the Alexandria database"}, "ground_state": {"method": "r²SCAN+rVV10", "program": "dft", "energy_above_hull_meV_per_atom": 85, "magnetic_order": "ferromagnetic", "kind_of_order_is_decided_in_this_method": false}, "notes_on_the_results": {"notes": ["The plasma frequency is 1.93 eV at 9° from a, 1.82 along b and 1.69 at 9° from the normal to the ab plane, with a root mean square of 1.82.", "The resistivity times λ is 44.9 × 10⁻¹⁶ Ω m² at 8° from a, 51.4 along b and 56.6 at 8° from the normal to the ab plane, with a harmonic mean of 50.5.", "The mean plasma frequency is 1.12 eV for the majority spin and 1.43 eV for the minority spin, which add in squares. In these sums the two spins have 0.27 and 0.27 states per eV and atom, with root-mean-square velocities of 2.71 and 3.49 × 10⁵ m/s. With one relaxation time, the current's spin polarisation is 25%, in favour of the minority spin.", "The remaining notes are on the crystal's structure and ground state.", "The magnetic order is undecided, since no order with opposed spins was tried."]}, "run_times": {"this_property": ["r²SCAN+rVV10 single point with band energies, 8 runs (11 atoms, 200 k-points, spin-polarised): from 62 s (bands at 320 k-points) to 2.2 min (bands at 461 k-points) on 16 vCPUs, summing to 13 min.", "BoltzTraP2, band interpolation and Boltzmann transport, 4 runs (11 atoms, 13 bands): from 3 s (53 irreducible k-points) to 7 s (922 irreducible k-points) on 4 vCPUs (AMD EPYC), summing to 19 s.", "Together these used 3.5 vCPU-hours."]}}